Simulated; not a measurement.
{"formula": "FeNi2", "space_group": "C2/m", "property": "electric field gradients and quadrupole couplings", "method": {"name": "r²SCAN", "program": "our DFT code", "known_error": "In our tests on 74 crystals, none a known magnet or with a U, 83 quadrupole couplings lay typically 10% from the measured ones, but small ones can be far off, and in four salts with nearly degenerate d orbitals Fe's Mössbauer splittings were mostly 1.6 to 3 times too large."}, "notes": ["The gradients are for atoms at rest. Vzz is the tensor's principal value of largest size. A coupling is the size of eQVzz/h, for the isotope's tabulated quadrupole moment Q (Stone, IAEA, INDC(NDS)-0833, 2021). A site's number counts its element's sites in the structure's order.", "The gradients are those of the magnetic state, whose order, uneven filling of the orbitals or slight distortion can give a site a gradient or an asymmetry that the structure's symmetry forbids. Where it makes a site's atoms differ, the largest is given. An NQR line leaves out the hyperfine field of that order, which would split it.", "The remaining notes are on the crystal's structure and ground state.", "r²SCAN puts the magnetic metals Cr, Fe and Co too low in energy beside many of their compounds, so one that has been made can seem unstable, most of all where that element is among its competing phases.", "r²SCAN can give a metal moments that are too large, or that the real one lacks, and can choose the wrong order."], "caution": "Some of these results are doubtful; see the notes after them.", "values": {"sites": {"Fe": {"Vzz_1e21_V_per_m2": -2.15, "asymmetry": 0.46}, "Ni1": {"Vzz_1e21_V_per_m2": 1.2, "asymmetry": 0.67, "Vzz_axis": "at 33° to its shortest bond (to Ni)", "isotope": "61Ni", "quadrupole_coupling_size_MHz": 4.68, "highest_NQR_line_MHz": 2.51}, "Ni2": {"Vzz_1e21_V_per_m2": -0.99, "asymmetry": 0.9, "Vzz_axis": "at 87° to its shortest bond (to Ni)", "isotope": "61Ni", "quadrupole_coupling_size_MHz": 3.89, "highest_NQR_line_MHz": 2.19}}}, "structure": {"cell": {"a": 10.856, "b": 2.502, "c": 5.003, "beta": 103.78}, "sites": [["Fe", "4i", 0.1595, 0, 0.0845], ["Ni", "4i", 0.1698, 0, 0.5911], ["Ni", "4i", 0.4989, 0, 0.2581]], "relaxed_in": "r²SCAN", "starting_structure": "a calculated one from the Alexandria database"}, "ground_state": {"method": "r²SCAN", "program": "our DFT code", "energy_above_hull_meV_per_atom": 62, "magnetic_order": "ferromagnetic"}, "notes_on_the_results": {"notes": ["By Löwdin's projections, Ni1's d orbitals hold 8.82 electrons, and dxy + dx²−y² − (dxz + dyz)/2 − dz² is +0.04, with z along the axis of Vzz; Ni2's d orbitals hold 8.82 electrons, and dxy + dx²−y² − (dxz + dyz)/2 − dz² is −0.04, with z along the axis of Vzz. These counts move charge from anions to cations, so they compare only between sites with like neighbours, and to about 0.03 electron. A positive imbalance makes Vzz more positive, but uneven p orbitals, which aren't counted, often outweigh it.", "The gradient at Ni1 and Ni2 is less sure than the known error says. In our repeats of gradients over 0.3 × 10²¹ V/m² that passed our other checks, our DFT code's and VASP's sizes differed by over a quarter at 17 of 48 sites of Ni and 12 of 44 of Ir, against 4% of all others.", "At Fe, a coarser mesh of k-points may change the gradient by up to a quarter, or by 0.04 × 10²¹ V/m² where it is small.", "Where the asymmetry is near 1, Vzz's sign and axis say little.", "The remaining notes are on the crystal's structure and ground state.", "Another structure of this formula, one from Alexandria in space group I4_1/amd, lies 47 meV per atom below the crystal."]}, "run_times": {"this_property": ["Our DFT code, r²SCAN single point with electric field gradients, 2 runs (6 atoms, spin-polarised): 57 s (3,000 k-points) and 97 s (5,808 k-points) on 16 vCPUs (AMD EPYC).", "Our DFT code, r²SCAN single point (6 atoms, 1,440 k-points, spin-polarised): 45 s on 16 vCPUs (AMD EPYC).", "Together these used 53 vCPU-minutes."]}}